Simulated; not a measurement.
{"fragment": "SiHI2", "formula": "SiHI2", "face": "NbSi₂(10-12)", "about": "Part of a network of reactions for the thermal atomic layer deposition of NbSi2 on itself. The slab was cut from the crystal at rev-vdW-DF2's lattice (a = 4.810, c = 6.607 Å), and is 7.6 Å thick, with its lowest 52% of atoms held and Si outermost. In rev-vdW-DF2 it had the lowest surface energy, by only 1 to 3%, of 24 endings of 6 low-index faces that aren't polar, each in its smallest cell, at chemical potentials midway between those of the film's equilibria with its two neighbouring solids. In rev-vdW-DF2's tests of this slab with Cl, CO and an adatom, a finer k-mesh than the energies' moved an energy of adsorption by up to 0.006 eV (0.5%), a wider cell (where the site was the same) by 0.01 eV (1.0%), and more held layers by 0.03 eV (2.5%), where the percentages are of those energies' mean size.", "method": "Plane-wave PAW DFT. rev-vdW-DF2 made the structures and vibrations, from starts that learned potentials proposed, and r²SCAN+rVV10, optB88-vdW and RPBE are single points on those structures. optB88-vdW is close kin to rev-vdW-DF2, so their agreement shows little, and RPBE has no dispersion, so it binds large fragments too weakly. A star marks what is adsorbed. Each fragment is alone in its cell on a clean face, where a film that grows is crowded and rough. Energies are electronic, with no zero-point energy unless they say so. The slab is Nb27Si60, with its lowest 45 atoms held, in a cell of 1.53 nm² by 25 Å, with a dipole correction. Its k-mesh is 2×2 shifted for structures and 3×3 shifted for energies, which are extrapolated from a Gaussian smearing of 0.2 eV. Each energy had a search for lower electronic states. rev-vdW-DF2's also tested for a magnet, and the other methods have spin only where it found one. Free molecules and solids were relaxed in rev-vdW-DF2 too, in cells and meshes of their own, and each method has one cutoff for them and the slab. Atoms count as bonded within 1.22 times the sum of their covalent radii plus 0.1 Å, and hollows of different stacking aren't told apart. Wavenumbers are with the slab held still, so by the reduced mass the stretch of a bond to one of its atoms is too low, by up to about half where that atom is much the lighter.", "search": "The learned potential PET-MAD relaxed 112 starts, which were made by docking it at random sites. It then tried 64 changes to the lowest. Another learned potential relaxed 144 more starts. DFT relaxed 5 of the proposed structures.", "known_errors": ["Against 9 binding energies of H, O and small molecules on Ru, Rh and Ir, derived from measurements, the mean absolute error was 0.33 eV (29% of the mean size) in rev-vdW-DF2, 0.49 (43%) in r²SCAN+rVV10, 0.33 (29%) in optB88-vdW and 0.29 (25%) in RPBE. In rev-vdW-DF2, all of them were too strong. RPBE's error is mostly that of NH₃ and two alkanes, which it binds too weakly or not at all. In rev-vdW-DF2, 7 differences between them of over 0.2 eV (0.61 on average) were 25% off, and 100% had the right sign. So rev-vdW-DF2 missed our pass mark (0.2 eV and 25%, with differences under 50% off and 85% right in sign). Trends between faces are barely tested. No measured case had a halogen, a precursor or a large ligand, or was on Mo or a compound.", "A random 75 early fragments were searched again, about three times as hard and from another seed. In rev-vdW-DF2 that found a state over 0.1 eV lower (3% of a mean formation energy) in 6 of them, by at most 0.8 eV. The larger ones among them had had about 50 to 65 starts on PET-MAD, where later ones have 112."], "first_starts_that_became_something_else_on_PET-MAD": {"SiHI* + I*": 45, "SiH* + 2 I*": 11, "SiI* + H* + I*": 1}, "formation_energy_eV": {"reaction": "2 HI(g) + SiH4(g) → SiHI2* + 2.5 H2(g)", "rev-vdW-DF2": -2.64, "r²SCAN+rVV10": -2.62, "optB88-vdW": -2.62, "RPBE": -1.5, "range": "1.14 eV, 49% of their mean size (0.02 eV without RPBE)", "signs": "agree"}, "in_rev-vdW-DF2": {"bonded": "Si to 1 Nb; I to 1 Nb and 1 Si", "bonds_to_the_slab_Å": {"Si2–Nb(s)": [2.57], "I4–Si(s)": [3.11], "I4–Nb(s)": [3.13]}, "own_bonds_Å": {"I1–Si2": 2.56, "Si2–H3": 1.5, "Si2–I4": 2.68}, "bader_charge_e": -0.39, "bader_charges_e": {"I1": -0.46, "Si2": 1.08, "H3": -0.62, "I4": -0.39}, "work_function_eV": {"clean": 4.98, "with_it": 4.98}, "d_band_centre_of_the_bonded_atoms_when_clean_eV": 0.62, "largest_move_of_a_slab_atom_Å": 0.12, "wavenumbers_cm-1": "19 26 40 56 71 78 203 235 309 598 690 2077", "poses_and_their_eV_above_it_on_the_structures_mesh": [["Si to 1 Nb; I to 1 Nb and 1 Si", 0.0], ["Si to 1 Nb; I to 1 Nb and 1 Si", 0.02], ["Si to 1 Nb and 1 Si; H to 1 Nb", 0.08]], "structure_Å": "I1 0.00 0.00 3.14; Si2 1.17 1.82 1.78; H3 2.12 2.30 2.84; I4 -0.49 3.92 1.94; Nb(s) 1.51 1.49 -0.75; Nb(s) 0.08 4.40 -1.10; Si(s) -2.39 3.28 -0.43"}, "doubts": ["Some of these results are doubtful; see the notes after them."], "notes_on_the_results": {"doubts": ["In DFT 2 of its 5 starts didn't stay whole, and the lowest of those became SiHI* + I*, so this minimum may be a high and short-lived one, whose energy is no guide to how strongly the face binds it."]}, "run_times": ["a search for a fragment's poses with the learned potential PET-MAD (91 atoms): 613 s on 16 vCPUs (AMD EPYC).", "relaxations with a learned potential, and not DFT (91 atoms): 21 s on one shared H100.", "rev-vdW-DF2 relaxation of a slab, 6 runs (87 to 91 atoms): 33 to 194 s each on 16 vCPUs (AMD EPYC).", "rev-vdW-DF2 single point on a slab, with a search for lower electronic states, 3 runs (87 to 91 atoms): 16 to 181 s each on 16 vCPUs (AMD EPYC).", "r²SCAN+rVV10 single point on a slab, with a search for lower electronic states, 2 runs (87 to 91 atoms): 89 to 149 s each on 16 vCPUs (AMD EPYC).", "optB88-vdW single point on a slab, with a search for lower electronic states, 2 runs (87 to 91 atoms): 44 to 48 s each on 16 vCPUs (AMD EPYC).", "RPBE single point on a slab, with a search for lower electronic states, 2 runs (87 to 91 atoms): 24 to 39 s each on 16 vCPUs (AMD EPYC).", "rev-vdW-DF2 force constants of an adsorbate by finite differences in the DFT code (91 atoms): 371 s on 16 vCPUs (AMD EPYC)."]}